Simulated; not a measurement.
{"series": "Capture at the (+3/+2) level of Al_Si in α-quartz SiO₂, alone and with a neighbouring defect", "what_changes": "the neighbour", "about": "These values are gathered from the members' own records, and the series may have further members that aren't given here. A pair of members is compared in the methods that have both. The methods disagree on it if two put it in opposite orders, each by more than any stated margin, and it's otherwise too close to tell if one is within that margin. Signs are counted likewise. A percentage is null where the mean size is within the margin. Agreement between methods doesn't show that they're right.", "quantities": [{"quantity": "the level above the valence band, in eV", "methods_and_checks": ["DFT, in supercells of 120 to 224 sites, with the screened hybrid HSE06, r²SCAN with 1/ε∞ of exact exchange (DD-r²SCAN), the middle-range hybrid HISS and plain r²SCAN. Each has its own band edges and its own curves, along the line between the two charges' minima. A small v is a vacancy. HSE06's levels passed their lab check, missing 55 measured ones, mostly in Si, Ge and GaN, by 0.13 eV on average (10% of the gap), while HISS's and r²SCAN's failed it. HSE06's differences within a host missed by 0.14 eV, nearly their own mean size, its only three in oxides were about 0.4 eV too shallow, and no gate oxide or silicon nitride was checked."], "members": [{"member": "Al_Si–C_O", "note": "+2 is never the stable charge. Its own record has further notes. In Al_Si–C_O(+3), Al has left its site. In Al_Si–C_O(+2), Al has left its site.", "HSE06": 2.21, "DD-r²SCAN": 3.75, "HISS": 2.77, "r²SCAN": 1.27}, {"member": "Al_Si–S_O", "note": "Its own record has further notes. In Al_Si–S_O(+3), Al has left its site. In Al_Si–S_O(+3), S has left its site. In Al_Si–S_O(+2), Al has left its site. It's outside the gap in r²SCAN.", "HSE06": 0.49, "DD-r²SCAN": 2.06, "HISS": 1.13}], "agreement": {"margin": 0.03, "all methods": {"on_each_member's_sign": {"agree": 2, "disagree": 0}, "on_each_pair's_order": {"agree": 1, "disagree": 0}}, "DD-r²SCAN against HSE06": {"on_each_member's_sign": {"agree": 2, "disagree": 0}, "on_each_pair's_order": {"agree": 1, "disagree": 0}, "mean_difference": 1.56, "mean_absolute_difference_as_percent_of_the_mean_size": 115.2, "mean_absolute_difference_in_changes_between_members_as_percent_of_their_mean_size": 1.7}, "HISS against HSE06": {"on_each_member's_sign": {"agree": 2, "disagree": 0}, "on_each_pair's_order": {"agree": 1, "disagree": 0}, "mean_difference": 0.6, "mean_absolute_difference_as_percent_of_the_mean_size": 44.4, "mean_absolute_difference_in_changes_between_members_as_percent_of_their_mean_size": 4.7}}}, {"quantity": "the mean of the two charges' relaxation energies, in eV", "methods_and_checks": ["DFT, in supercells of 120 to 224 sites, with the screened hybrid HSE06, r²SCAN with 1/ε∞ of exact exchange (DD-r²SCAN), the middle-range hybrid HISS and plain r²SCAN. Each has its own band edges and its own curves, along the line between the two charges' minima. A small v is a vacancy. These missed their lab check: 20 in HSE06, mostly in GaN, were too large by 0.17 eV on average (53% of their mean), as an offset and not a factor, though changes within a host were good to 28%."], "members": [{"member": "Al_Si–C_O", "note": "+2 is never the stable charge. Its own record has further notes. In Al_Si–C_O(+3), Al has left its site. In Al_Si–C_O(+2), Al has left its site.", "HSE06": 2.7, "DD-r²SCAN": 2.97, "HISS": 2.91, "r²SCAN": 2.45}, {"member": "Al_Si–S_O", "note": "Its own record has further notes. In Al_Si–S_O(+3), Al has left its site. In Al_Si–S_O(+3), S has left its site. In Al_Si–S_O(+2), Al has left its site.", "HSE06": 3.11, "DD-r²SCAN": 3.66, "HISS": 3.56}], "agreement": {"margin": 0.03, "all methods": {"on_each_member's_sign": {"agree": 2, "disagree": 0}, "on_each_pair's_order": {"agree": 1, "disagree": 0}}, "DD-r²SCAN against HSE06": {"on_each_member's_sign": {"agree": 2, "disagree": 0}, "on_each_pair's_order": {"agree": 1, "disagree": 0}, "mean_difference": 0.41, "mean_absolute_difference_as_percent_of_the_mean_size": 14.1, "mean_absolute_difference_in_changes_between_members_as_percent_of_their_mean_size": 68.3}, "HISS against HSE06": {"on_each_member's_sign": {"agree": 2, "disagree": 0}, "on_each_pair's_order": {"agree": 1, "disagree": 0}, "mean_absolute_difference_as_percent_of_the_mean_size": 11.4, "mean_absolute_difference_in_changes_between_members_as_percent_of_their_mean_size": 58.5}}}, {"quantity": "the classical barrier to capturing a hole, in eV, where the level is in the gap and the curves give one under 2.5", "methods_and_checks": ["DFT, in supercells of 120 to 224 sites, with the screened hybrid HSE06, r²SCAN with 1/ε∞ of exact exchange (DD-r²SCAN), the middle-range hybrid HISS and plain r²SCAN. Each has its own band edges and its own curves, along the line between the two charges' minima. A small v is a vacancy. These missed their lab check: half of 16 in HSE06 were 0.12 to 2.3 eV where the measured activation energy is under 0.09, so a high one doesn't show that the real capture is slow."], "members": [{"member": "Al_Si–C_O", "note": "+2 is never the stable charge. Its own record has further notes. In Al_Si–C_O(+3), Al has left its site. In Al_Si–C_O(+2), Al has left its site.", "HSE06": 0.09, "DD-r²SCAN": 0.05, "HISS": 0.02}, {"member": "Al_Si–S_O", "note": "Its own record has further notes. In Al_Si–S_O(+3), Al has left its site. In Al_Si–S_O(+3), S has left its site. In Al_Si–S_O(+2), Al has left its site."}]}]}